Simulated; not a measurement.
{"formula": "K5OCl", "space_group": "C2/c", "property": "plasma frequency and Fermi velocity", "method": {"name": "r²SCAN+rVV10", "program": "The DFT code and BoltzTraP2 26.3.1", "known_error": "In our tests on 28 metals, its plasma frequencies missed the measured ones by 13% in the median and were mostly too high, most of all in the magnets Fe and FeSn, at 1.7 and 2.6 times the measured."}, "notes": ["BoltzTraP2 interpolated the bands from 320 irreducible k-points. The sums over the Fermi surface are at 300 K, without spin–orbit coupling. The plasma frequency is Drude's, unscreened. All electrons are taken to have one mean free path λ, which isn't calculated. Correlations that make electrons heavier are left out."], "values": {"plasma_frequency_eV": 2.1, "rms_fermi_velocity_1e5_m_per_s": 4.67, "resistivity_times_mean_free_path_1e-16_ohm_m2": 54.4, "lowest_plasma_frequency_eV": 1.17, "highest_plasma_frequency_eV": 2.55, "resistivity_times_mean_free_path_along_best_axis_1e-16_ohm_m2": 37.6, "resistivity_times_mean_free_path_along_worst_axis_1e-16_ohm_m2": 160}, "structure": {"cell": {"a": 12.947, "b": 8.818, "c": 10.326, "beta": 113.71}, "sites": [["K", "4e", 0, 0.0718, 0.25], ["K", "8f", 0.0162, 0.2866, 0.9681], ["K", "8f", 0.2233, 0.0207, 0.6157], ["O", "4a", 0, 0, 0], ["Cl", "4e", 0, 0.4381, 0.25]], "relaxed_in": "r²SCAN+rVV10", "starting_structure": "a calculated one from the Alexandria database"}, "ground_state": {"method": "r²SCAN+rVV10", "program": "dft", "energy_above_hull_meV_per_atom": 71, "magnetic_order": "none"}, "notes_on_the_results": {"notes": ["The plasma frequency is 2.55 eV along c, 2.31 along b and 1.17 normal to the bc plane, with a root mean square of 2.10. On their own k-mesh, these sums have 0.30 states per eV and atom at the Fermi level.", "The resistivity times λ is 37.6 × 10⁻¹⁶ Ω m² along c, 44.9 along b and 160 normal to the bc plane, with a harmonic mean of 54.4."]}, "run_times": {"this_property": ["r²SCAN+rVV10 single point with band energies, 5 runs (14 atoms, 84 k-points): from 7 s (bands at 46 k-points) to 61 s (bands at 320 k-points) on 16 vCPUs, summing to 2.8 min.", "BoltzTraP2, band interpolation and Boltzmann transport, 3 runs (14 atoms, 4 bands): from 3 s (46 irreducible k-points) to 4 s (116 irreducible k-points) on 4 vCPUs, summing to 10 s.", "Together these used 46 vCPU-minutes."]}}